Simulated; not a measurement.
{"formula": "AgInSiSe4", "space_group": "I-4", "property": "spin–orbit splittings at the band edges", "method": {"name": "r²SCAN with spin–orbit coupling", "program": "dft", "known_error": "In our tests on 11 semiconductors with no atom heavier than tellurium, r²SCAN's split-off energies were typically 5% under the measured ones (in Carrier and Wei, arXiv:cond-mat/0403409), while its gaps are usually too narrow, and its spin splittings have had only one test against measurement (Sakano et al., arXiv:1205.3005)."}, "notes": ["The bands, and so the gap, were made self-consistent with spin–orbit coupling, with no atom moved.", "Coordinates of k are in the reciprocal axes of the conventional cell.", "The remaining notes are on the crystal's structure and ground state.", "r²SCAN+rVV10 puts Cu's and Ag's filled d levels too high, so such a compound's gap is typically 0.6 to 1.1 eV too narrow, and can close."], "structure": {"cell": {"a": 5.755, "c": 10.716}, "sites": [["Ag", "2a", 0, 0, 0], ["In", "2c", 0, 0.5, 0.25], ["Si", "2b", 0, 0, 0.5], ["Se", "8g", 0.1952, 0.2497, 0.6287]], "relaxed_in": "r²SCAN+rVV10", "starting_structure": "a calculated one, made by putting other elements into a structure from the Materials Project or the Crystallography Open Database and relaxing it with the learned potential PET-OMat"}, "values": {"r²SCAN_gap_without_the_coupling_eV": 1.72, "r²SCAN_gap_with_the_coupling_eV": 1.71, "valence_top_at": "near k = (0.02, 0, 0)", "conduction_bottom_at": "Γ", "valence_spin_splitting_meV": 13, "valence_spin_splitting_coefficient_α_eV_Å": 0.29, "conduction_spin_splitting_meV": 0, "conduction_spin_splitting_coefficient_α_eV_Å": 0.08}, "ground_state": {"method": "r²SCAN+rVV10", "program": "dft", "energy_above_hull_meV_per_atom": 0, "magnetic_order": "none"}, "notes_on_the_results": {"notes": ["Without the coupling, neither edge is a threefold level that lies clear of the other bands, so no split-off energy is given.", "Spins at the valence edge: the band's two branches lie 13 meV apart. The edge lies 0.023 Å⁻¹ from Γ, where time reversal makes them meet, and 3.6 meV higher than the band there. Near Γ they part by 2αk, with a linear coefficient α of 0.29 eV Å across [0 0 1] and next to nothing along it. The spins turn the opposite way to k as k goes round the point, in Dresselhaus's pattern. Their component along any one axis makes up at most 50% of their squared length, with each direction of k weighted by its splitting squared. Rashba's pattern makes up 0% of the spins' squared length, with the same weights.", "Spins at the conduction edge: the band's two branches lie within 1 meV of each other. Near Γ they part by 2αk, with a linear coefficient α of 0.08 eV Å across [0 0 1] and next to nothing along it. The spins turn the opposite way to k as k goes round the point, in Dresselhaus's pattern. Their component along any one axis makes up at most 50% of their squared length, with each direction of k weighted by its splitting squared. Rashba's pattern makes up 0% of the spins' squared length, with the same weights."]}, "run_times": {"this_property": ["r²SCAN single point, 2 runs (7 atoms): 9 s (4×4×4 k-mesh) and 18 s (245 k-points) on 4 vCPUs (AMD EPYC).", "r²SCAN single point with band energies, 2 runs (7 atoms, 4×4×4 k-mesh): 12 s (bands at 13 k-points) and 17 s (bands at 63 k-points) on 4 vCPUs (AMD EPYC).", "r²SCAN+SOC single point with band energies (7 atoms, 4×4×4 k-mesh, with a search for the band edges over many further k-points): 23 s on 16 vCPUs (AMD EPYC).", "Together these used 9.9 vCPU-minutes."]}}